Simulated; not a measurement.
{"formula": "LaTi2Ni2", "space_group": "I4/mmm", "property": "electric field gradients and quadrupole couplings", "method": {"name": "r²SCAN", "program": "our DFT code", "known_error": "In our tests on 74 crystals, 83 quadrupole couplings of various elements lay typically 10% from the measured ones, and within 25% four times in five, though small ones can be far off."}, "notes": ["The gradients are for atoms at rest. Vzz is the tensor's principal value of largest size. A coupling is the size of eQVzz/h, for the isotope's tabulated quadrupole moment Q (Stone, IAEA, INDC(NDS)-0833, 2021).", "The gradient at Ni is less sure than the known error says. In our repeats of gradients over 0.3 × 10²¹ V/m² that passed our other checks, our DFT code's and VASP's sizes differed by over a quarter at 17 of 48 sites of Ni and 12 of 44 of Ir, against 4% of all others."], "caution": "Some of these results are doubtful; see the notes after them.", "structure": {"cell": {"a": 4.27, "c": 10.006}, "sites": [["La", "2a", 0, 0, 0], ["Ti", "4d", 0, 0.5, 0.25], ["Ni", "4e", 0, 0, 0.3754]], "relaxed_in": "r²SCAN", "starting_structure": "a calculated one from the Alexandria database"}, "values": {"sites": {"La": {"Vzz_1e21_V_per_m2": 11.6, "asymmetry": 0.0, "Vzz_axis": "along c", "isotope": "139La", "quadrupole_coupling_size_MHz": 57.7, "highest_NQR_line_MHz": 12.4}, "Ti": {"Vzz_1e21_V_per_m2": 4.29, "asymmetry": 0.0, "isotope": "49Ti", "quadrupole_coupling_size_MHz": 25.6, "highest_NQR_line_MHz": 5.49}, "Ni": {"Vzz_1e21_V_per_m2": -3.26, "asymmetry": 0.0, "isotope": "61Ni", "quadrupole_coupling_size_MHz": 12.8, "highest_NQR_line_MHz": 6.38}}}, "ground_state": {"method": "r²SCAN", "program": "our DFT code", "energy_above_hull_meV_per_atom": 109, "magnetic_order": "none"}, "notes_on_the_results": {"notes": ["At Ti and Ni, a coarser mesh of k-points may change the gradient by up to a quarter, or by 0.04 × 10²¹ V/m² where it is small."]}, "run_times": {"this_property": ["Our DFT code, r²SCAN single point with electric field gradients, 2 runs (5 atoms): 17 s (2,025 k-points) and 28 s (4,608 k-points) on 4 vCPUs (AMD EPYC)."]}}